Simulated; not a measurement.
{"formula": "Tl3O4", "space_group": "Fd-3m", "property": "optical response and colour of a metal", "method": {"name": "r²SCAN", "program": "dft", "known_error": "In our tests on 21 metals, its reflectance near 633 nm missed the measured one by 4 percentage points in the median, but by 19 to 28 in copper, TiN and AuAl₂, and in an earlier test by 38 in VN."}, "notes": ["The spectrum is that of independent particles, without local fields or spin–orbit coupling. The free electrons' damping isn't calculated, but taken as 0.1 eV. The transitions between bands are smeared by 0.1 eV, and their lifetimes, which would smooth peaks and dips, are left out.", "A reflectance is a flat surface's at normal incidence, and the colour is that of its mirror reflection in daylight. They and ε are means over polarisations. The film is free-standing and has that mean ε, and the sunlight is AM1.5G. The sphere is far smaller than the wavelength, and a value for a range is a mean over photon energy. The dip is the lowest clear local minimum from 390 to 750 nm, and its place is only rough.", "The lowest plasmon is taken as the first energy at which ε₁ rises through zero with an ε₂ under 2, or under 5 if that zero is sharp. The strongest peak of energy loss can lie far higher."], "structure": {"origin_choice": 2, "cell": {"a": 9.663}, "sites": [["Tl", "8a", 0.125, 0.125, 0.125], ["Tl", "16d", 0.5, 0.5, 0.5], ["O", "32e", 0.2624, 0.2624, 0.2624]], "relaxed_in": "r²SCAN", "starting_structure": "a calculated one, made by putting other elements into a structure from the Materials Project or the Crystallography Open Database and relaxing it with the learned potential PET-OMat"}, "values": {"unscreened_plasma_energy_of_free_electrons_eV": 3.04, "lowest_plasmon_eV": 1.08, "interband_onset_eV": null, "width_of_clear_window_above_plasmon_eV": 0.0, "reflectance_percent": {"450 nm": 21, "550 nm": 14, "633 nm": 6, "650 nm": 6}, "permittivity_at_633_nm": {"ε1": 2.4, "ε2": 1.0}, "dip_in_reflectance": {"wavelength_nm": 650, "reflectance_percent": 6}, "interband_ε2": {"0.5 eV": 0.8, "0.75 eV": 0.13, "1 eV": 0.37, "1.25 eV": 3.9, "1.5 eV": 3.3, "2 eV": 0.8, "3 eV": 4.4, "5 eV": 3.1}, "colour_CIELAB": {"L*": 42, "a*": -6, "b*": -17, "C*": 18}, "sunlight_absorbed_by_an_opaque_piece_percent": 72, "daylight_through_a_10_nm_film_percent": 84, "absorption_of_a_small_sphere_in_water_um2_per_um3": {"400 to 700 nm": 9.6, "700 to 1350 nm": 21}, "mean_interband_ε2_from_800_to_2500_nm": 1.7}, "ground_state": {"method": "r²SCAN", "program": "dft", "energy_above_hull_meV_per_atom": 34, "magnetic_order": "none"}, "notes_on_the_results": {"notes": ["With the transitions between bands, the lowest plasmon lies at 1.08 eV, where the mean ε₁ rises through zero and ε₂, with the free electrons' part, is 1.8.", "Up to 8 eV, the mean ε₂ of the transitions between bands has 5 peaks, of which the lowest in energy and the most prominent are 4.6 at 1.4 eV, 4.3 at 3.0 eV, 4.6 at 4.6 eV and 7.1 at 7.2 eV. It is already over 1 at 0.3 eV, the lowest energy that is looked at, so no onset is given. But it falls under 1 higher up. Counting only energies below 5 eV, it stays there longest from 0.48 eV, and that stretch ends at 1.07 eV. It is over 1 at the plasmon, so no clear window, in which it would stay under 1, opens there.", "Between 0.5 and 5 eV, a small sphere of it in water absorbs with its most prominent peak at 0.95 eV, where its cross-section for each volume is 81 μm² per μm³ and ε is −3.5 + 1.3i. The sphere's plasmon needs ε₁ near −3.5 and a small ε₂."]}, "run_times": {"this_property": ["r²SCAN single point with independent-particle optics (14 atoms, 7×7×7 k-mesh, 132 bands, k·p interpolation between the k-points): 66 s on 4 vCPUs (Intel Xeon Platinum 8259CL)."]}}